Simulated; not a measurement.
{"formula": "CuInHfSeS2", "space_group": "Cmcm", "property": "phonon spectrum", "method": {"name": "harmonic phonons by finite displacements in r²SCAN", "program": "Our DFT code for the forces and phonopy 4.13 for the interpolation, with our own scripts for the force constants and sums", "known_error": "In our tests of r²SCAN, 11 of 136 crystals with a measured structure had an imaginary mode, and in 7 crystals whose lowest mode was at 20i to 73i cm⁻¹, VASP's lay within 9 cm⁻¹ of it."}, "notes": ["The force constants are from frozen waves at 6 distinct wavevectors, on a superlattice that is at least 7 Å across.", "The LO–TO splitting is from Born charges and ε∞ found by perturbation theory in our DFT code with r²SCAN.", "The zone's boundary is listed only where a wave doubles the cell.", "The dispersion's lines are in the reciprocal axes of the conventional cell, and run from Γ up to the wave that doubles the primitive cell. A point with * is interpolated, which is least sure for the lowest branches, and can make a real mode imaginary. At ζ = 0 the longitudinal modes have their shift for that direction. On a superlattice under 10 Å across, a low mode with * can be off by half or more, as one was in our test of HfVGe. A mode with * that lies below the lowest calculated one may be the interpolation's own error.", "A negative frequency is an imaginary one.", "Wavevectors q are in the reciprocal axes of the conventional cell. After ≡ comes the shortest equivalent one.", "The values leave out spin–orbit coupling.", "The remaining notes are on the crystal's structure and ground state.", "r²SCAN puts Cu's and Ag's filled d levels too high, so such a compound's gap is typically 0.6 to 1.1 eV too narrow, and can close."], "caution": "Some of these results are doubtful; see the notes after them.", "structure": {"cell": {"a": 3.715, "b": 14.321, "c": 9.993}, "sites": [["Cu", "4c", 0, 0.4604, 0.25], ["In", "4c", 0, 0.7548, 0.25], ["Hf", "4a", 0, 0, 0], ["Se", "4c", 0, 0.072, 0.25], ["S", "8f", 0, 0.3815, 0.0532]], "relaxed_in": "r²SCAN", "starting_structure": "a calculated one from the Open Quantum Materials Database"}, "values": {"has_imaginary_modes": true, "most_imaginary_frequency_cm-1": -15, "most_imaginary_at": "q = (1, 0, 0) ≡ (0, 1, 0)", "highest_frequency_cm-1": 310, "optical_frequencies_at_gamma_cm-1": [18, 24, 25, 44, 45, 51, 54, 61, 65, 68, 75, 76, 95, 108, 126, 138, 148, 153, 162, 171, 181, 189, 189, 224, 228, 230, 255, 267, 269, 290, 300, 305, 309], "frequencies_at_zone_boundary_cm-1": {"q = (1, 0, 0) ≡ (0, 1, 0)": [-15, 20, 25, 25, 32, 34, 37, 48, 52, 61, 63, 67, 72, 76, 93, 98, 107, 131, 144, 149, 152, 162, 168, 185, 187, 191, 224, 228, 229, 253, 264, 270, 299, 304, 308, 310], "q = (1/2, 1/2, 0)": [-12, -10, 30, 32, 52, 53, 66, 68, 68, 77, 80, 88, 91, 96, 100, 120, 132, 139, 150, 168, 169, 181, 193, 194, 226, 231, 232, 234, 242, 249, 282, 285, 291, 294, 296, 297], "q = (1/2, 1/2, 1/2)": [-11, -11, 31, 31, 60, 60, 66, 66, 78, 78, 90, 90, 95, 95, 96, 96, 136, 136, 166, 166, 172, 172, 194, 194, 228, 228, 233, 233, 245, 245, 283, 283, 293, 293, 297, 297], "q = (0, 0, 1/2)": [10, 10, 22, 22, 39, 39, 41, 41, 58, 58, 64, 64, 78, 78, 92, 92, 115, 115, 142, 142, 168, 168, 183, 183, 195, 195, 229, 229, 252, 252, 268, 268, 294, 294, 308, 308], "q = (1, 0, 1/2) ≡ (0, 1, 1/2)": [24, 24, 24, 24, 40, 40, 44, 44, 54, 54, 64, 64, 85, 85, 92, 92, 115, 115, 146, 146, 166, 166, 183, 183, 187, 187, 228, 228, 240, 240, 268, 268, 301, 301, 308, 308]}, "dispersion_cm-1": {"(ζ, 0, 0)": {"ζ = 0": [0, 0, 0, 18, 24, 32, 44, 45, 51, 54, 65, 66, 68, 75, 76, 95, 108, 126, 148, 153, 162, 169, 181, 189, 189, 224, 228, 230, 254, 255, 267, 269, 290, 300, 305, 309], "ζ = 5/12*": [-16, 14, 27, 35, 51, 57, 65, 66, 71, 77, 79, 88, 92, 94, 98, 119, 129, 136, 150, 169, 170, 179, 192, 192, 225, 229, 233, 233, 244, 250, 281, 285, 287, 294, 296, 297], "ζ = 1/2*": [-16, -2, 27, 34, 52, 56, 66, 66, 68, 77, 80, 89, 91, 95, 100, 120, 132, 139, 150, 168, 169, 181, 193, 194, 226, 230, 233, 234, 242, 248, 282, 285, 291, 295, 295, 297], "ζ = 1": [-15, 20, 25, 25, 32, 34, 37, 48, 52, 61, 63, 67, 72, 76, 93, 98, 107, 131, 144, 149, 152, 162, 168, 185, 187, 191, 224, 228, 229, 253, 264, 270, 299, 304, 308, 310]}, "(0, ζ, 0)": {"ζ = 0": [0, 0, 0, 18, 24, 25, 44, 45, 51, 61, 65, 68, 75, 76, 95, 100, 108, 129, 138, 148, 153, 162, 171, 181, 189, 193, 224, 228, 230, 267, 269, 269, 300, 304, 305, 309], "ζ = 1/2*": [-8, 15, 21, 24, 28, 30, 39, 41, 51, 61, 67, 69, 70, 75, 96, 98, 108, 130, 140, 149, 153, 162, 170, 182, 190, 191, 224, 229, 229, 259, 265, 271, 299, 304, 307, 309], "ζ = 1": [-15, 20, 25, 25, 32, 34, 37, 48, 52, 61, 63, 67, 72, 76, 93, 98, 107, 131, 144, 149, 152, 162, 168, 185, 187, 191, 224, 228, 229, 253, 264, 270, 299, 304, 308, 310]}, "(0, 0, ζ)": {"ζ = 0": [0, 0, 0, 21, 24, 25, 44, 45, 51, 54, 61, 68, 69, 76, 95, 108, 113, 126, 138, 148, 162, 171, 181, 189, 189, 190, 228, 230, 249, 255, 267, 269, 290, 300, 305, 309], "ζ = 1/4*": [-4, 16, 18, 23, 28, 35, 44, 48, 49, 55, 62, 63, 66, 83, 92, 104, 113, 121, 139, 146, 164, 171, 182, 185, 193, 194, 229, 230, 250, 254, 267, 269, 291, 297, 307, 309], "ζ = 1/2": [10, 10, 22, 22, 39, 39, 41, 41, 58, 58, 64, 64, 78, 78, 92, 92, 115, 115, 142, 142, 168, 168, 183, 183, 195, 195, 229, 229, 252, 252, 268, 268, 294, 294, 308, 308]}}, "density_of_states": {"bin_width_cm-1": 20, "percent_of_modes": [3, 8, 8, 12, 10, 4, 3, 3, 8, 6, 1, 10, 5, 4, 10, 3], "percent_imaginary": 1.4}, "mean_frequency_cm-1": null, "zero_point_energy_meV_per_atom": null, "vibrational_entropy_J_per_K_mol_atoms": null, "isochoric_heat_capacity_J_per_K_mol_atoms": null}, "ground_state": {"method": "r²SCAN", "program": "our DFT code", "energy_above_hull_meV_per_atom": 105, "magnetic_order": "none"}, "notes_on_the_results": {"notes": ["There are imaginary modes at 3 of the 6 wavevectors that were calculated. The lowest calculated mode is 15i cm⁻¹ at the zone-boundary point q = (1, 0, 0) ≡ (0, 1, 0). It has 42% of its kinetic energy on Hf, 23% on In, 15% on Se and 11% on S, and moves the atoms mostly along c. So the crystal would probably distort at 0 K, unless zero-point motion prevents it. Heat can make such a structure stable, which harmonic phonons can't show.", "The optical frequencies at Γ are without the shift of the longitudinal modes, which takes none above the highest.", "The sums over the modes don't count as values, since they need every mode to be real. With every imaginary mode, which is 1.4% of all, taken as a real one of the same size, the sums over the zone give a mean frequency of 149 cm⁻¹, a zero-point energy of 27.7 meV per atom, and at 298 K an entropy of 40.8 and a heat capacity of 23.6 J/(K·mol of atoms)."]}, "run_times": {"this_property": ["Our DFT code, r²SCAN single point, 57 runs: from 31 s (12 atoms, 256 k-points) to 2.6 min (24 atoms, 128 k-points) on 16 vCPUs, summing to 83 min.", "Our DFT code, r²SCAN DFPT permittivity and Born charges with their ground state (12 atoms, 120 k-points, 810-point k-mesh for the density and further k-points of its own for the field's response): 2.8 min on 16 vCPUs (Intel Xeon).", "phonopy, phonon spectrum and thermal properties from given force constants (12 atoms): 4 s on 4 vCPUs (AMD EPYC).", "phonopy, phonon density of states from given force constants (12 atoms): 3 s on 4 vCPUs (AMD EPYC).", "phonopy, phonon dispersion from given force constants (12 atoms): 1 s on 4 vCPUs (AMD EPYC).", "Together these used 23 vCPU-hours."]}}